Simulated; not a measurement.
{"formula": "C12H10Cl2N2S2", "space_group": "P2_1/c", "property": "relaxed structure and formation energy", "method": {"name": "r²SCAN+rVV10", "program": "dft", "known_error": "On molecular and organic crystals with hydrogen in our tests, none with a Hubbard U, it put 14 formation energies 0.1 eV per atom below their measured enthalpies, and made volumes 5% too small, on average. Its competing phases and elements may have used any of our builds. Put on one zero, their energies agreed within 0.13 meV per atom in nine of ten, but about one magnetic run in fifty ended in another state."}, "notes": ["A learned potential took the relaxation's first steps, and DFT finished it. No distortion of lower symmetry was looked for, except any that an order of spins or orbitals brings, so the crystal may be unstable against one.", "The hull is built from a list of measured and predicted phases of these elements, in the same method. Most of those were relaxed by a learned potential and then loosely by DFT, which in a few left the potential's cell as it was.", "The formation energy leaves out zero-point energy, which matters with so much hydrogen.", "The cohesive energy is relative to free atoms, and not to free molecules.", "An organic compound can lie far above the hull and still keep, since its bonds change only over high barriers.", "The groups are judged by their atoms' distances, and leave out bonds to metals.", "A label such as C1 counts that element's sites, in the structure's order.", "The formation energy is relative to graphite, H₂ molecules, N₂ molecules, orthorhombic S₈ and Cl₂ molecules.", "Our list of phases has no other structure of this formula, so none was compared.", "In a crystal of molecules, the gap in r²SCAN+rVV10 was typically 35 to 45% narrower than by G₀W₀ in our tests."], "values": {"formation_energy_eV_per_atom": 0.036, "energy_above_hull_meV_per_atom": 361, "cohesive_energy_eV_per_atom": 4.76, "band_gap_eV": 2.82, "gap_is_direct": false, "least_direct_gap_eV": 3.06, "density_g_per_cm3": 1.56, "volume_Å3_per_atom": 12.06, "magnetic_order": "none", "covalent_groups_of_non_metals_per_formula_unit": {"C12H10Cl2N2S2": 1}, "dimensions_of_bonding": 0, "is_polar": false, "nearest_neighbours_Å": {"C–H": 1.08, "C–N": 1.27, "C–C": 1.37, "C–Cl": 1.71, "C–S": 1.72}, "neighbours": {"C1": "2 H at 1.10 Å (109° apart), 1 N at 1.44 Å and 1 C at 1.53 Å (N–C–C 110°)", "C2": "1 H at 1.10 Å, 1 N at 1.27 Å and 1 C at 1.44 Å (N–C–C 122°)", "C3": "2 C at 1.38 and 1.44 Å (129° apart) and 1 S at 1.73 Å", "C4 and C6": "1 H at 1.08 Å and 2 C at 1.37 to 1.41 Å (C–C–C 111 to 113°)", "C5": "1 C at 1.37 Å, 1 Cl at 1.71 Å and 1 S at 1.72 Å", "H1, H2, H3, H4 and H5": "1 C at 1.08 to 1.10 Å", "N": "2 C at 1.27 and 1.44 Å (118° apart)", "S": "2 C at 1.72 and 1.73 Å (91° apart)", "Cl": "1 C at 1.71 Å"}, "lowest_mixture_of_other_formulas": [{"formula": "NH4Cl", "space_group": "P-43m", "share_of_atoms": 0.429, "formation_energy_eV_per_atom": -0.706, "structure_is_from": "the Materials Project"}, {"formula": "C", "share_of_atoms": 0.411}, {"formula": "CH4", "space_group": "I-43m", "share_of_atoms": 0.089, "formation_energy_eV_per_atom": -0.258, "structure_is_from": "the Materials Project"}, {"formula": "S", "share_of_atoms": 0.071}], "energy_above_that_mixture_meV_per_atom": 361}, "structure": {"cell": {"a": 14.436, "b": 4.704, "c": 10.497, "beta": 108.66}, "sites": [["C", "4e", 0.0015, 0.0824, 0.4379], ["C", "4e", 0.1355, 0.7362, 0.2345], ["C", "4e", 0.2222, 0.596, 0.792], ["C", "4e", 0.2843, 0.5935, 0.9224], ["C", "4e", 0.3602, 0.2319, 0.3262], ["C", "4e", 0.364, 0.0945, 0.4427], ["H", "4e", 0.0088, 0.5681, 0.8614], ["H", "4e", 0.0661, 0.2206, 0.4678], ["H", "4e", 0.1173, 0.5874, 0.304], ["H", "4e", 0.2726, 0.7249, 1.0006], ["H", "4e", 0.4216, 0.1267, 0.5369], ["N", "4e", 0.084, 0.74, 0.6112], ["S", "4e", 0.261, 0.1359, 0.1915], ["Cl", "4e", 0.4408, 0.0204, 0.8057]], "relaxed_in": "r²SCAN+rVV10", "before_relaxation": {"source": "a measured one from the Crystallography Open Database", "space_group": "P2_1/c", "cell": {"a": 14.682, "b": 4.702, "c": 10.661, "beta": 109.44}, "sites": [["C", "4e", 0.0012, 0.084, 0.4397], ["C", "4e", 0.1351, 0.7367, 0.2325], ["C", "4e", 0.2221, 0.5974, 0.7907], ["C", "4e", 0.2822, 0.5926, 0.9193], ["C", "4e", 0.3592, 0.2254, 0.3263], ["C", "4e", 0.362, 0.0934, 0.4411], ["H", "4e", 0.0045, 0.5486, 0.8692], ["H", "4e", 0.0594, 0.2062, 0.4645], ["H", "4e", 0.1151, 0.6077, 0.2868], ["H", "4e", 0.2716, 0.703, 0.9879], ["H", "4e", 0.4109, 0.122, 0.5247], ["N", "4e", 0.0852, 0.7399, 0.6104], ["S", "4e", 0.2618, 0.1274, 0.1915], ["Cl", "4e", 0.4401, 0.031, 0.8061]]}}, "measured": ["Measured at 100 K: a = 14.682 Å, b = 4.702 Å, c = 10.661 Å and β = 109.44° (Prasath et al., Acta Crystallographica E, 2010; COD 2227616). The relaxed volume is 2.7% smaller. In the measured cell, the relaxed fractional coordinates put every atom but H within 0.06 Å of its measured place, and every H within 0.20 Å. A measured place of H is often rough, above all where it was found with X-rays, which hardly see H and put it too near the atom that it is bonded to."], "notes_on_the_results": {"notes": ["The strongest bonds, judged by their lengths, form separate C₁₂H₁₀N₂S₂Cl₂ groups, and the shortest contact between those is H–H at 2.46 Å. Between atoms other than H it is Cl–Cl at 3.33 Å.", "No moments survive from a start with parallel spins.", "The band gap is indirect, from the zone-boundary point k = (0, 0.5, 0) to Γ. The least direct gap lies at the zone-boundary point k = (0.5, 0, 0). Here k is in the reciprocal axes of the conventional cell."]}, "run_times": {"relaxation_and_ground_state": ["The learned potential PET-MAD, first guess at the structure, which DFT may not use (56 atoms): 21 s on 4 vCPUs (AMD EPYC).", "r²SCAN+rVV10 single point (56 atoms, 16 k-points, spin-polarised): 17 s on 16 vCPUs (Intel Xeon).", "r²SCAN+rVV10 relaxation, 3 runs (56 atoms): from 13 s (18 k-points, 2 steps) to 40 s (60 k-points, 2 steps) on 16 vCPUs, summing to 78 s.", "r²SCAN+rVV10 single point with band energies, 2 runs (56 atoms, 18 k-points): 18 s (bands at 34 k-points) and 23 s (bands at 55 k-points) on 16 vCPUs (Intel Xeon).", "Together these used 38 vCPU-minutes."]}}